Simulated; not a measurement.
{"formula": "Ru4RhGa5", "space_group": "P4/mmm", "property": "electric field gradients and quadrupole couplings", "method": {"name": "r²SCAN", "program": "dft", "known_error": "In our tests on 74 crystals, none a known magnet or with a U, 83 quadrupole couplings lay typically 10% from the measured ones, but small ones can be far off, and in four salts with nearly degenerate d orbitals Fe's Mössbauer splittings were mostly 1.6 to 3 times too large."}, "notes": ["The gradients are for atoms at rest. Vzz is the tensor's principal value of largest size. A coupling is the size of eQVzz/h, for the isotope's tabulated quadrupole moment Q (Stone, IAEA, INDC(NDS)-0833, 2021). A site's number counts its element's sites in the structure's order.", "The gradients are those of the magnetic state, whose order, uneven filling of the orbitals or slight distortion can give a site a gradient or an asymmetry that the structure's symmetry forbids. Where it makes a site's atoms differ, the largest is given. An NQR line leaves out the hyperfine field of that order, which would split it."], "caution": "Some of these results are doubtful; see the notes after them.", "structure": {"cell": {"a": 2.999, "c": 14.985}, "sites": [["Ru", "2g", 0, 0, 0.1997], ["Ru", "2g", 0, 0, 0.4001], ["Rh", "1a", 0, 0, 0], ["Ga", "1d", 0.5, 0.5, 0.5], ["Ga", "2h", 0.5, 0.5, 0.1024], ["Ga", "2h", 0.5, 0.5, 0.3003]], "relaxed_in": "r²SCAN", "starting_structure": "a calculated one from the Alexandria database"}, "values": {"sites": {"Ru1": {"Vzz_1e21_V_per_m2": 0.87, "asymmetry": 0.0, "isotope": "101Ru", "quadrupole_coupling_size_MHz": 9.72, "highest_NQR_line_MHz": 2.92}, "Ru2": {"Vzz_1e21_V_per_m2": null}, "Rh": {"Vzz_1e21_V_per_m2": -1.43, "asymmetry": 0.0}, "Ga1": {"Vzz_1e21_V_per_m2": 0.09, "asymmetry": 0.0, "Vzz_axis": "along c", "isotope": "69Ga", "quadrupole_coupling_size_MHz": 0.354, "highest_NQR_line_MHz": 0.177}, "Ga2": {"Vzz_1e21_V_per_m2": 0.32, "asymmetry": 0.0, "Vzz_axis": "along c", "isotope": "69Ga", "quadrupole_coupling_size_MHz": 1.33, "highest_NQR_line_MHz": 0.663}, "Ga3": {"Vzz_1e21_V_per_m2": 0.06, "asymmetry": 0.0, "Vzz_axis": "along c", "isotope": "69Ga", "quadrupole_coupling_size_MHz": 0.241, "highest_NQR_line_MHz": 0.12}}}, "ground_state": {"method": "r²SCAN", "program": "dft", "energy_above_hull_meV_per_atom": 8, "magnetic_order": "ferromagnetic", "kind_of_order_is_decided_in_this_method": false}, "notes_on_the_results": {"notes": ["In 10²¹ V/m², Vzz comes out as −0.23 (asymmetry 0.00) at Ru2. That isn't given as a value, since it changes much with the k-points.", "At Ga1, a coarser mesh of k-points changes the gradient by 18%.", "At Ga3, a coarser mesh of k-points changes the gradient by 56%.", "By Löwdin's projections, Ga1's p orbital along the axis of Vzz holds 0.72 electrons, and the two across it 0.72 each on average; Ga2's p orbital along the axis of Vzz holds 0.72 electrons, and the two across it 0.72 each on average; Ga3's p orbital along the axis of Vzz holds 0.72 electrons, and the two across it 0.72 each on average. These counts move charge from anions to cations, so they compare only between sites with like neighbours, and to about 0.03 electron. In our tests an imbalance of under 0.2 electron followed the gradient poorly.", "At Ru1 and Rh, a coarser mesh of k-points may change the gradient by up to a quarter, or by 0.04 × 10²¹ V/m² where it is small.", "The remaining notes are on the crystal's structure and ground state.", "The magnetic order is undecided, since the lowest states are too close to rank with confidence. DFT often gives a metal weak moments that the real one lacks, so this one's may not be real."]}, "run_times": {"this_property": ["r²SCAN single point with electric field gradients, 2 runs (10 atoms, spin-polarised): 62 s (1,350 k-points) and 92 s (2,888 k-points) on 16 vCPUs (AMD EPYC).", "r²SCAN single point (10 atoms, 676 k-points, spin-polarised): 2.0 min on 4 vCPUs (AMD EPYC).", "Together these used 49 vCPU-minutes."]}}